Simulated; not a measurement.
{"formula": "RaCoCm2S5", "space_group": "I4/mcm", "property": "relaxed structure and formation energy", "method": {"name": "r²SCAN", "program": "dft", "known_error": "On compounds of Pa to Cm in our tests, with or without rVV10, it missed over 50 measured formation enthalpies by 0.07 to 0.08 eV per atom and 147 volumes by 2.2% on average."}, "notes": ["DFT took every step of the relaxation. No distortion of lower symmetry was looked for, except any that an order of spins or orbitals brings, so the crystal may be unstable against one.", "The values with spin–orbit coupling rest on a further run, with no atom moved and the spins started along c. All the others leave it out. With Pa to Cm we haven't tested the coupling's effect on the formation energy against measurement, and it can differ much between functionals and between programs.", "The hull is built from a list of measured and predicted phases of these elements, in the same method. Most of those were relaxed by a learned potential and then loosely by DFT, which in a few left the potential's cell as it was.", "In our tests the cohesive energies of 22 transition metals missed by 0.4 eV per atom on average, and a compound carries its elements' errors in proportion.", "In our tests the cohesive energies of Th to Cm missed by up to 1 eV per atom.", "The density takes Cm's mass number as 247.", "A label such as S1 counts that element's sites, in the structure's order.", "Our list of phases has no other structure of this formula, so none was compared.", "Nearly all the compounds of Cm and Ra from which the hull is built are copies of like elements' compounds, so a missing competing phase is likelier than usual.", "Radium and curium have no stable isotopes, so this crystal is radioactive.", "Its gap is called direct or indirect in the zone of the magnetic cell, which is twice as large as the crystal's primitive cell and folds its bands.", "r²SCAN can choose the wrong magnetic order, or give one to a crystal that really has none."], "caution": "Some of these results are doubtful; see the notes after them.", "structure": {"cell": {"a": 7.821, "c": 13.601}, "sites": [["Ra", "4a", 0, 0, 0.25], ["Co", "4b", 0, 0.5, 0.25], ["Cm", "8h", 0.1632, 0.6632, 0], ["S", "4c", 0, 0, 0], ["S", "16l", 0.1449, 0.6449, 0.3675]], "relaxed_in": "r²SCAN", "before_relaxation": {"source": "a guess, made by putting other elements into another crystal's structure, with its cell estimated from like compounds, by learned potentials and a fit to DFT's volumes", "space_group": "I4/mcm", "cell": {"a": 7.887, "c": 13.395}, "sites": [["Ra", "4a", 0, 0, 0.25], ["Co", "4b", 0, 0.5, 0.25], ["Cm", "8h", 0.163, 0.663, 0], ["S", "4c", 0, 0, 0], ["S", "16l", 0.1454, 0.6454, 0.3646]]}}, "values": {"formation_energy_eV_per_atom": -1.909, "energy_above_hull_meV_per_atom": 12, "cohesive_energy_eV_per_atom": 5.08, "band_gap_eV": 0.7, "gap_is_direct": true, "least_direct_gap_eV": 0.7, "density_g_per_cm3": 7.5, "volume_Å3_per_atom": 23.11, "magnetic_order": "antiferromagnetic", "kind_of_order_is_decided_in_this_method": true, "net_moment_μB_per_formula_unit": 0.0, "formation_energy_with_spin_orbit_eV_per_atom": -1.893, "band_gap_with_spin_orbit_eV": 0.69, "dimensions_of_bonding": 3, "is_polar": false, "nearest_neighbours_Å": {"Co–S": 2.26, "Cm–S": 2.78, "Ra–S": 3.4}, "neighbours": {"Ra": "10 S at 3.40 Å", "Co": "4 S at 2.26 Å [CoS₄ tetrahedron, angles 90 to 120°]", "Cm": "8 S (2 at 2.78, 2 at 2.93 and 4 at 3.01 Å)", "S1": "4 Cm at 2.93 Å and 2 Ra at 3.40 Å", "S2": "1 Co at 2.26 Å, 3 Cm (1 at 2.78 and 2 at 3.01 Å) and 2 Ra at 3.40 Å"}, "shortest_distances_of_other_pairs_Å": {"Cm–Cm": 3.61, "Co–Cm": 3.85, "Ra–Co": 3.91}, "lowest_mixture_of_other_formulas": [{"formula": "RaCm2S4", "space_group": "Pnma", "share_of_atoms": 0.778, "formation_energy_eV_per_atom": -2.324, "structure_is_by_analogy": true}, {"formula": "CoS", "space_group": "F-43m", "share_of_atoms": 0.222, "formation_energy_eV_per_atom": -0.51, "structure_is_from": "our own calculations"}], "energy_above_that_mixture_meV_per_atom": 12}, "notes_on_the_results": {"notes": ["Through its 10 S, Ra shares faces with 8 Cm, edges with 4 Ra and 4 Co, and corners with 2 Ra and 8 Cm. Through its 4 S, Co shares edges with 4 Ra and 4 Cm, and corners with 4 Cm. Through its 8 S, Cm shares faces with 4 Ra and 5 Cm, edges with 2 Co, and corners with 4 Ra, 2 Co and 2 Cm.", "The formation energy is relative to bcc Ra, ferromagnetic fcc Co (lower in r²SCAN than its usual form), antiferromagnetic distorted double hcp Cm and orthorhombic S₈.", "The relaxed crystal is itself among the listed phases, one built by analogy with a form of BaNd₂CoS₅.", "Spin–orbit coupling changes the gap by at most a third, and on average narrows the direct gaps by under a third of the least one, so the bands are taken not to be inverted by it. Its band edges weren't searched for again with spin–orbit coupling, so its gap with that may be too wide.", "Without a U, the gap in r²SCAN of a compound with moments on an open d shell can be several times too narrow."]}, "run_times": {"relaxation_and_ground_state": ["r²SCAN single point, 5 runs (18 atoms, spin-polarised): from 82 s to 2.2 min (both of those: 75 k-points, light settings) on 4 vCPUs (Intel Xeon), summing to 8.0 min.", "r²SCAN single point, 15 runs (spin-polarised): from 29 s to 68 s (both of those: 18 atoms, 75 k-points, light settings) on 16 vCPUs (Intel Xeon), summing to 13 min.", "r²SCAN relaxation, 2 runs (75 k-points, spin-polarised): 1.7 min (18 atoms, 6 steps) and 6.5 min (36 atoms, 5 steps) on 16 vCPUs (Intel Xeon).", "r²SCAN single point with band energies, 4 runs (36 atoms, spin-polarised): from 45 s (16 k-points, bands at 8 k-points) to 2.5 min (75 k-points, bands at 17 k-points) on 16 vCPUs (Intel Xeon), summing to 7.7 min.", "r²SCAN+SOC single point with band energies (36 atoms, 16 k-points, bands at 8 k-points): 17 min on 16 vCPUs (Intel Xeon).", "Together these used 13 vCPU-hours."]}}